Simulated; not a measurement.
{"material": "amorphous Zr₅₇Hf₃₁Sr₁₂ oxide", "family": "amorphous high-κ oxides", "design": {"base": "Zr", "second": "Hf", "second_percent": 31, "third": "Sr", "third_percent": 12, "fourth": null, "fourth_percent": 0, "nitrogen": 0}, "nominal_atomic_percent": {"Hf": 10.76, "O": 65.28, "Sr": 4.17, "Zr": 19.79}, "method": "One cell of this glass, which learned potentials quenched from the melt and DFT then relaxed. One cell's values scatter about the glass's. Springs kept the hot anions from pairing. So fast a quench leaves more disorder than a real glass has, and the composition may really crystallise or unmix. VASP then calculated the cells in r²SCAN+rVV10 at one k-point, without spin. A cell counts as relaxed if no force is over 0.15 eV/Å. A learned potential proposes how the ions follow a strain or a field, and directions in which it slides are pinned. That can leave one cell's modulus a fifth too high. The moduli are Voigt's averages, an upper bound. Neighbours are counted within 1.32 times the cation's usual distance to its three nearest anions, and their means are over the cations. The mean bond length averages each kind of bond's median. The formation energy is from the elements' crystals and molecules, whose runs had their own cutoff and k-meshes, with no correction. The electrons' responses are plain r²SCAN's. The spectrum is of independent electrons on a finer mesh, with the empty bands raised by HSE06's shift. Tauc's line is fitted where α is 30,000 to 200,000 per cm, and no gap is given where it ends well below the cells' lowest transitions. The index is at 633 nm, from ε∞ in a finite field, with that spectrum's dispersion.", "check_against_measurements": {"summary": "Against measurements on dense films and bulk glasses of oxides and oxynitrides, this method's mean error, and its root-mean-square error in a change, were: density 1% low and 5% (45 cases); Young's modulus 18% low and 21% (29 cases); index 1% high and 3% (34 cases); dielectric constant κ 3% low and 37% (76 cases); Tauc gap 13% low and 23% (31 cases, and 1 with no value). Over amorphous materials of all sorts, they were 1% high and 2% for 50 bond lengths, and 1% high and 13% for 53 coordination numbers. No formation energy or thermal conductivity was compared.", "properties": {"density": {"bar": "met", "least_change_taken_as_resolved": "12%"}, "Young's modulus": {"bar": "missed, with an error in a change of 21% (23% among films), against a bar of 11% and 64% for predicting no change", "least_change_taken_as_resolved": "26%"}, "refractive index": {"bar": "missed, with an error in a change of 4.1% among films, against a bar of 3.5% and 19% for predicting no change", "least_change_taken_as_resolved": "7%"}, "dielectric constant κ": {"bar": "missed, with an error in a change of 37% (45% among films), against a bar of 15% and 90% for predicting no change", "least_change_taken_as_resolved": "57%"}, "Tauc gap": {"bar": "missed, with an error in a change of 23%, against a bar of 9% and 39% for predicting no change", "least_change_taken_as_resolved": "26%"}, "mean bond length": {"bar": "missed, with an error in a change of 2.7% among films, against a bar of 2% and 22% for predicting no change", "least_change_taken_as_resolved": "4%"}, "mean coordination number": {"bar": "missed, with an error in a change of 13% (15% among films), against a bar of 10% and 69% for predicting no change", "least_change_taken_as_resolved": "17%"}}}, "known_limit": "In the comparison with measurements, five of nine films with much La or Zr had a calculated κ of 1.6 to 1.8 times the measured one, though two of LaLuO₃ had a third too little. So a rise in κ that comes from adding either may not be real.", "atoms_in_the_cell": {"Hf": 11, "O": 66, "Sr": 4, "Zr": 20}, "density_g_per_cm3": 6.541, "youngs_modulus_gpa": 113.046, "mean_coordination": 6.4, "mean_bond_length_angstrom": 2.174, "formation_energy_ev_per_atom": -3.653, "bulk_modulus_gpa": 107.218, "shear_modulus_gpa": 42.682, "failures": [], "structure_from_the_learned_potential": {"cubic_cell_side_angstrom": 10.983, "positions_angstrom": {"Hf": [[4.456, 3.347, 2.269], [3.503, 5.752, 4.891], [0.431, 0.931, 5.281], [5.219, 3.271, 5.745], [4.061, 0.392, 7.687], [10.465, 5.974, 8.45], [6.998, 6.125, 7.094], [0.579, 0.595, 8.695], [5.647, 5.795, 0.522], [7.783, 0.296, 9.023], [8.409, 1.339, 4.069]], "O": [[8.516, 0.467, 2.159], [1.111, 9.779, 9.299], [0.202, 10.569, 6.864], [9.018, 3.131, 0.363], [0.326, 4.492, 9.848], [2.834, 4.253, 8.962], [1.612, 6.996, 8.828], [4.518, 2.166, 4.219], [5.622, 5.139, 4.823], [2.233, 1.255, 7.564], [6.914, 0.187, 4.632], [4.444, 10.504, 5.757], [4.33, 9.933, 10.762], [9.885, 10.907, 4.37], [5.742, 9.408, 2.848], [8.274, 8.777, 3.863], [3.542, 6.604, 6.794], [3.458, 4.136, 6.235], [5.316, 5.125, 9.517], [8.371, 6.707, 8.338], [7.22, 2.832, 5.234], [9.193, 8.514, 0.975], [4.203, 1.534, 9.532], [6.526, 7.8, 5.806], [3.126, 4.313, 3.459], [1.725, 10.699, 4.096], [10.548, 7.71, 7.163], [1.673, 6.372, 4.351], [9.24, 4.268, 8.278], [10.199, 4.648, 3.606], [3.809, 4.563, 0.731], [1.036, 4.282, 1.488], [0.412, 10.327, 1.491], [2.291, 8.752, 5.917], [1.388, 2.765, 5.334], [7.923, 6.314, 3.112], [5.811, 2.847, 0.127], [8.255, 5.328, 5.746], [3.046, 2.078, 1.192], [4.179, 7.685, 4.443], [3.642, 9.325, 8.101], [1.007, 1.999, 10.189], [7.545, 2.403, 8.99], [7.758, 9.217, 9.148], [0.611, 1.904, 3.09], [6.774, 0.427, 10.854], [2.573, 8.289, 2.036], [3.98, 7.242, 10.547], [6.297, 8.025, 0.061], [5.472, 7.398, 8.082], [5.726, 1.499, 2.178], [0.572, 5.063, 6.936], [9.725, 2.261, 5.34], [9.698, 0.742, 9.593], [3.743, 10.76, 2.128], [10.807, 2.323, 7.696], [10.195, 6.847, 10.257], [8.163, 2.936, 2.833], [10.971, 8.386, 3.497], [6.419, 4.2, 7.352], [5.133, 2.036, 7.267], [6.095, 4.452, 2.219], [5.884, 10.638, 8.318], [5.264, 6.945, 2.162], [7.61, 5.831, 0.126], [8.285, 0.812, 7.12]], "Sr": [[8.672, 9.555, 6.174], [0.971, 8.264, 0.148], [9.711, 5.277, 1.278], [10.214, 6.559, 4.954]], "Zr": [[0.982, 3.858, 3.484], [6.574, 7.723, 3.699], [8.294, 7.613, 10.384], [5.52, 8.942, 9.406], [4.421, 8.658, 1.432], [10.019, 2.949, 9.667], [5.619, 3.144, 9.088], [9.585, 9.652, 2.537], [3.586, 6.194, 8.844], [7.558, 1.981, 1.072], [4.731, 0.85, 0.388], [1.885, 8.431, 3.931], [7.541, 4.562, 3.879], [2.077, 3.653, 10.896], [1.746, 0.52, 2.22], [8.516, 2.847, 6.915], [4.45, 8.437, 6.351], [5.124, 0.185, 3.867], [1.66, 3.486, 7.213], [1.261, 8.643, 7.618]]}}, "structure_relaxed_by_dft": {"cubic_cell_side_angstrom": 10.966, "positions_angstrom": {"Hf": [[4.45, 3.32, 2.274], [3.51, 5.741, 4.879], [0.439, 0.924, 5.248], [5.224, 3.27, 5.737], [4.042, 0.393, 7.673], [10.454, 5.977, 8.433], [6.973, 6.121, 7.093], [0.561, 0.596, 8.685], [5.638, 5.753, 0.54], [7.767, 0.311, 9.004], [8.393, 1.326, 4.078]], "O": [[8.492, 0.46, 2.163], [1.108, 9.772, 9.296], [0.225, 10.555, 6.852], [9.002, 3.148, 0.368], [0.359, 4.493, 9.829], [2.87, 4.228, 8.938], [1.611, 6.982, 8.811], [4.518, 2.167, 4.208], [5.623, 5.144, 4.816], [2.221, 1.283, 7.573], [6.887, 0.177, 4.626], [4.42, 10.491, 5.751], [4.318, 9.919, 10.728], [9.866, 10.873, 4.372], [5.74, 9.386, 2.84], [8.27, 8.749, 3.871], [3.532, 6.6, 6.777], [3.452, 4.131, 6.215], [5.32, 5.131, 9.51], [8.36, 6.712, 8.318], [7.219, 2.821, 5.23], [9.16, 8.489, 0.976], [4.189, 1.526, 9.518], [6.506, 7.783, 5.799], [3.126, 4.301, 3.45], [1.731, 10.677, 4.076], [10.53, 7.706, 7.153], [1.669, 6.338, 4.334], [9.224, 4.28, 8.293], [10.157, 4.642, 3.613], [3.807, 4.555, 0.733], [1.036, 4.269, 1.497], [0.4, 10.318, 1.48], [2.285, 8.731, 5.895], [1.39, 2.755, 5.327], [7.922, 6.301, 3.092], [5.794, 2.842, 0.131], [8.248, 5.308, 5.762], [3.045, 2.073, 1.192], [4.159, 7.676, 4.422], [3.626, 9.31, 8.085], [1.009, 1.992, 10.176], [7.513, 2.402, 8.963], [7.748, 9.218, 9.121], [0.6, 1.905, 3.093], [6.765, 0.424, 10.836], [2.571, 8.258, 2.018], [3.964, 7.227, 10.543], [6.28, 8.024, 0.059], [5.463, 7.378, 8.075], [5.717, 1.488, 2.177], [0.569, 5.05, 6.921], [9.727, 2.259, 5.322], [9.676, 0.757, 9.588], [3.735, 10.732, 2.118], [10.766, 2.333, 7.69], [10.18, 6.832, 10.245], [8.163, 2.921, 2.838], [10.957, 8.353, 3.46], [6.385, 4.201, 7.337], [5.11, 2.031, 7.247], [6.095, 4.423, 2.222], [5.869, 10.635, 8.292], [5.27, 6.925, 2.159], [7.595, 5.815, 0.123], [8.283, 0.809, 7.101]], "Sr": [[8.643, 9.525, 6.186], [0.977, 8.237, 0.152], [9.697, 5.298, 1.286], [10.195, 6.565, 4.948]], "Zr": [[0.983, 3.871, 3.498], [6.564, 7.707, 3.69], [8.268, 7.601, 10.36], [5.516, 8.939, 9.382], [4.419, 8.633, 1.412], [10.009, 2.955, 9.668], [5.583, 3.149, 9.067], [9.563, 9.637, 2.528], [3.587, 6.19, 8.831], [7.547, 1.989, 1.086], [4.733, 0.843, 0.385], [1.885, 8.413, 3.908], [7.569, 4.554, 3.882], [2.08, 3.644, 10.878], [1.737, 0.532, 2.198], [8.536, 2.852, 6.908], [4.439, 8.428, 6.331], [5.098, 0.176, 3.855], [1.67, 3.476, 7.208], [1.267, 8.644, 7.605]]}}, "run_times": ["melt and quench on the learned potential PET-MAD-S 1.6 (with VASP's single points, to correct its pressure), 6 runs (100 to 101 atoms): 5,103 to 11,406 s each on 4 vCPUs (AMD EPYC).", "r²SCAN+rVV10 relaxation in VASP, 6 runs (100 to 101 atoms): 336 to 1,282 s each on 16 vCPUs (AMD EPYC).", "r²SCAN response to a field in VASP, 4 runs (100 to 101 atoms): 1,116 to 3,236 s each on 16 vCPUs (AMD EPYC, Intel Xeon).", "r²SCAN+rVV10 force constants in VASP, 4 runs (100 to 101 atoms): 520 to 1,169 s each on 16 vCPUs (AMD EPYC, Intel Xeon).", "r²SCAN+rVV10 elastic constants in VASP, 6 runs (100 to 101 atoms): 940 to 1,561 s each on 16 vCPUs (AMD EPYC).", "HSE06 levels in VASP, 4 runs (100 to 101 atoms): 239 to 316 s each on 16 vCPUs (AMD EPYC).", "r²SCAN optical spectrum in VASP, 4 runs (100 to 101 atoms): 632 to 1,323 s each on 16 vCPUs (AMD EPYC)."]}